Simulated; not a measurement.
{"material": "amorphous Si₀.₈Sr₀.₂O₁.₈ on SiGe", "family": "amorphous insulators on silicon, germanium and other cubic channels", "design": {"channel": "SiGe", "host": "Si", "guest": "Sr", "share": 0.2, "nitrogen": 0}, "what": "one periodic stack of amorphous Si₀.₈Sr₀.₂O₁.₈ and SiGe(001), with two interfaces", "formula": "Sr9Ge44O97Si80", "method": "A stack is periodic, with two abrupt interfaces on SiGe(001), and has no native oxide, interlayer, hydrogen or fixed charge. The insulator has just enough extra anions to take the electrons of the faces' cut bonds. The channel is an unstrained, ordered cell of eight atoms, and not a random alloy. The insulator was melted and quenched between the faces by the learned potential PET-MAD, with every mass set to 25 u, under restraints that keep the channel whole, its back bonds free of anions, the anions apart and the film unpolarised. Then r²SCAN relaxed it for up to about eight steps at one k-point, with the channel's inner planes held, and lined up the two sides by the potentials at their atoms. The insulator's edges are medians over 6 cells of the glass alone, which PET-MAD quenched and r²SCAN relaxed. They are from PBE0 with 1/ε∞ of exact exchange, in one snapshot of PET-MAD's zero-point and 300 K vibrations. The channel's edges are HSE06's at r²SCAN's lattice, with the valence edge raised as spin–orbit coupling raises r²SCAN's. The code is our DFT code, but for the channel's lattice and spin–orbit shift and the glass's ε∞, which are VASP's.", "check_against_measurements": {"summary": "This method failed its check, against internal photoemission from one group on 12 channels and photoemission from seven groups on silicon. Between channels, a change in the insulator's conduction edge over the channel's valence edge was 0.68 eV off (root mean square), where 0.5 was allowed and predicting no change gives 0.70. A change of insulator was 0.69 eV off for electrons, against 0.64, and 0.87 for holes, against 0.92. Without silica, both were about twice as far off as predicting no change. Against internal photoemission, the conduction edges of insulators other than silica lay 0.5 eV too low on silicon, on average, and 0.5 eV too high on germanium. Barriers for holes were 0.7 eV too high on average, and Al₂O₃'s and HfO₂'s on silicon 0.9 to 2.3 eV too high. Nine of the alloy channels weren't compared, SiGe among them. The channel's gap, which the barrier for electrons subtracts, is unchecked, as are the density, the permittivity and the bonds.", "properties": {}}, "caveats": ["The potential feels no long-range field, and it sets where the ions near the interface end up, and so the interface's dipole. Melting eight pairs again in r²SCAN moved their mean barriers by up to 0.7 eV, and the standard errors leave that out.", "A stack has a gap if r²SCAN gives it over 0.3 eV at its one k-point. The others are averaged in, and the mean is unsound if they are the majority.", "By our own rule, a cell is partly crystallised if its cations' strongest Bragg peak is over half a perfect crystal's. Glassy ones have 0.15 to 0.4 of it, and some lie between.", "The hybrid's gaps of these glasses can miss those of real films by about 2 eV either way. Silica's is 9.9 eV against a measured 8.9 (Afanas'ev and Stesmans, 2000)."], "this_stack": {"electron_barrier_ev": 2.846, "hole_barrier_ev": 4.468, "r2scan_gap_at_one_k_point_ev": 0.815}, "mean_of_all_stacks": {"electron_barrier_ev": 3.106, "hole_barrier_ev": 4.207, "percent_with_a_gap": 60.0}, "partly_crystallised": false, "strongest_bragg_peak_of_the_cations": 0.175, "mean_atom_of_the_channel_faces": {"bonds_to_insulator_anions": 2.062, "bonds_to_insulator_cations": 0.0, "bonds_along_the_face": 0.125, "share_with_under_four_bonds": 0.0}, "largest_force_left_ev_angstrom": 0.261, "quench_ps": 13.8, "structure_from_learned_potential": {"lattice_angstrom": [[11.106, 0.0, 0.0], [0.0, 11.106, 0.0], [0.0, 0.0, 31.982]], "sites_fractional": [["Si", 0.029, 0.0426, 0.4233], ["Ge", 0.1928, 0.2031, 0.43], ["Si", 0.0431, 0.5412, 0.4642], ["Ge", 0.2474, 0.7406, 0.4296], ["Si", 0.5772, 0.9599, 0.4487], ["Ge", 0.7157, 0.2225, 0.4378], ["Si", 0.5227, 0.5238, 0.4296], ["Ge", 0.7181, 0.748, 0.4299], ["Si", 0.1046, 0.3796, 0.3941], ["Ge", 0.3757, 0.1192, 0.3941], ["Si", 0.1246, 0.8818, 0.3888], ["Ge", 0.3784, 0.6188, 0.3865], ["Si", 0.6207, 0.373, 0.3912], ["Ge", 0.8728, 0.1387, 0.3872], ["Si", 0.6068, 0.8752, 0.3828], ["Ge", 0.8927, 0.6141, 0.4023], ["Si", 0.0034, 0.2575, 0.3456], ["Ge", 0.2519, 0.003, 0.3464], ["Si", 0.0003, 0.7458, 0.3505], ["Ge", 0.2399, 0.4916, 0.3483], ["Si", 0.4978, 0.2481, 0.3485], ["Ge", 0.7466, 0.0011, 0.3465], ["Si", 0.4947, 0.7446, 0.3435], ["Ge", 0.7547, 0.5012, 0.3512], ["Si", 0.1223, 0.125, 0.3039], ["Ge", 0.3778, 0.375, 0.3039], ["Si", 0.1223, 0.625, 0.3039], ["Ge", 0.3778, 0.875, 0.3039], ["Si", 0.6223, 0.125, 0.3039], ["Ge", 0.8778, 0.375, 0.3039], ["Si", 0.6223, 0.625, 0.3039], ["Ge", 0.8778, 0.875, 0.3039], ["Si", 0.0027, 0.0, 0.2604], ["Ge", 0.2472, 0.25, 0.2604], ["Si", 0.0027, 0.5, 0.2604], ["Ge", 0.2472, 0.75, 0.2604], ["Si", 0.5027, 0.0, 0.2604], ["Ge", 0.7472, 0.25, 0.2604], ["Si", 0.5027, 0.5, 0.2604], ["Ge", 0.7472, 0.75, 0.2604], ["Si", 0.1223, 0.375, 0.217], ["Ge", 0.3778, 0.125, 0.217], ["Si", 0.1223, 0.875, 0.217], ["Ge", 0.3778, 0.625, 0.217], ["Si", 0.6223, 0.375, 0.217], ["Ge", 0.8778, 0.125, 0.217], ["Si", 0.6223, 0.875, 0.217], ["Ge", 0.8778, 0.625, 0.217], ["Si", 0.0027, 0.25, 0.1736], ["Ge", 0.2472, 0.0, 0.1736], ["Si", 0.0027, 0.75, 0.1736], ["Ge", 0.2472, 0.5, 0.1736], ["Si", 0.5027, 0.25, 0.1736], ["Ge", 0.7472, 0.0, 0.1736], ["Si", 0.5027, 0.75, 0.1736], ["Ge", 0.7472, 0.5, 0.1736], ["Si", 0.1223, 0.125, 0.1302], ["Ge", 0.3778, 0.375, 0.1302], ["Si", 0.1223, 0.625, 0.1302], ["Ge", 0.3778, 0.875, 0.1302], ["Si", 0.6223, 0.125, 0.1302], ["Ge", 0.8778, 0.375, 0.1302], ["Si", 0.6223, 0.625, 0.1302], ["Ge", 0.8778, 0.875, 0.1302], ["Si", 0.0097, 0.9962, 0.087], ["Ge", 0.2457, 0.2497, 0.0873], ["Si", 0.0064, 0.4977, 0.0875], ["Ge", 0.2522, 0.746, 0.0834], ["Si", 0.5055, 0.9959, 0.0854], ["Ge", 0.7513, 0.2445, 0.0846], ["Si", 0.5135, 0.4933, 0.0872], ["Ge", 0.7464, 0.7482, 0.087], ["Si", 0.1254, 0.3765, 0.0424], ["Ge", 0.377, 0.1241, 0.0462], ["Si", 0.1266, 0.8775, 0.0403], ["Ge", 0.3999, 0.6213, 0.0431], ["Si", 0.6321, 0.3731, 0.0402], ["Ge", 0.8926, 0.1211, 0.0425], ["Si", 0.6209, 0.8667, 0.0399], ["Ge", 0.9002, 0.642, 0.0478], ["Si", 0.0279, 0.2345, 0.9984], ["Ge", 0.2432, 0.0201, 0.9967], ["Si", 0.0056, 0.7948, 0.9874], ["Ge", 0.2881, 0.4754, 0.0031], ["Si", 0.4807, 0.2617, 0.0038], ["Ge", 0.7845, 0.9652, 0.0034], ["Si", 0.5415, 0.709, 0.9946], ["Ge", 0.7673, 0.5204, 0.0042], ["Si", 0.9346, 0.4111, 0.9281], ["O", 0.9279, 0.6009, 0.7805], ["O", 0.2598, 0.5528, 0.9549], ["O", 0.3106, 0.3909, 0.7456], ["O", 0.673, 0.3606, 0.6496], ["Si", 0.9461, 0.9649, 0.508], ["O", 0.5858, 0.9089, 0.9261], ["O", 0.9967, 0.7255, 0.715], ["Si", 0.1144, 0.9541, 0.6444], ["O", 0.0658, 0.4751, 0.9216], ["Si", 0.0439, 0.6397, 0.7526], ["O", 0.9153, 0.7423, 0.882], ["Si", 0.5408, 0.7785, 0.9035], ["O", 0.5058, 0.6473, 0.7992], ["O", 0.1063, 0.4294, 0.4874], ["O", 0.1143, 0.1436, 0.8601], ["O", 0.2959, 0.8607, 0.741], ["O", 0.1387, 0.6953, 0.9], ["O", 0.2377, 0.2373, 0.4827], ["O", 0.9668, 0.6022, 0.5028], ["Si", 0.7713, 0.6309, 0.6012], ["Sr", 0.2711, 0.1901, 0.9145], ["Si", 0.4506, 0.3576, 0.7322], ["Si", 0.5958, 0.2281, 0.9244], ["O", 0.405, 0.6951, 0.6002], ["O", 0.3, 0.9108, 0.543], ["O", 0.1346, 0.1476, 0.9803], ["O", 0.6137, 0.6293, 0.4451], ["O", 0.7625, 0.4923, 0.59], ["O", 0.5793, 0.5699, 0.6762], ["O", 0.6842, 0.7251, 0.892], ["O", 0.6585, 0.1229, 0.8953], ["O", 0.6807, 0.0313, 0.688], ["O", 0.2341, 0.8893, 0.6562], ["O", 0.131, 0.727, 0.7794], ["Si", 0.1552, 0.8922, 0.5508], ["O", 0.2992, 0.0014, 0.9475], ["O", 0.5381, 0.4552, 0.7542], ["Si", 0.4603, 0.2962, 0.8457], ["O", 0.4823, 0.2742, 0.8956], ["Sr", 0.6963, 0.9187, 0.5547], ["O", 0.1718, 0.3167, 0.686], ["O", 0.5036, 0.2269, 0.743], ["O", 0.0811, 0.199, 0.7602], ["O", 0.4528, 0.9585, 0.6895], ["O", 0.4535, 0.4545, 0.4667], ["Si", 0.2325, 0.8307, 0.7862], ["O", 0.786, 0.0229, 0.9501], ["O", 0.3069, 0.1966, 0.634], ["O", 0.5875, 0.1027, 0.5411], ["O", 0.5051, 0.5702, 0.5339], ["Si", 0.7884, 0.6433, 0.7825], ["O", 0.1092, 0.9611, 0.5923], ["O", 0.5309, 0.1738, 0.966], ["O", 0.1039, 0.7545, 0.5487], ["O", 0.4522, 0.9503, 0.4757], ["O", 0.0331, 0.8679, 0.9435], ["Si", 0.0929, 0.0201, 0.8349], ["O", 0.5312, 0.4243, 0.8358], ["O", 0.5024, 0.7987, 0.5346], ["O", 0.4685, 0.6515, 0.8802], ["O", 0.0672, 0.9121, 0.8671], ["Si", 0.5084, 0.6788, 0.5676], ["O", 0.4563, 0.3717, 0.6827], ["O", 0.1367, 0.6347, 0.4451], ["O", 0.5356, 0.3285, 0.5296], ["O", 0.9852, 0.8966, 0.6601], ["O", 0.8749, 0.0434, 0.5403], ["Si", 0.5507, 0.4402, 0.6511], ["Si", 0.967, 0.7114, 0.5361], ["Si", 0.9947, 0.0882, 0.7586], ["O", 0.6799, 0.8695, 0.4699], ["O", 0.6119, 0.0988, 0.442], ["Si", 0.5347, 0.1219, 0.7766], ["O", 0.0492, 0.6575, 0.9745], ["O", 0.4843, 0.4574, 0.6085], ["O", 0.7324, 0.2527, 0.4917], ["Si", 0.2095, 0.4415, 0.7106], ["Sr", 0.8954, 0.1584, 0.888], ["O", 0.5794, 0.9477, 0.6197], ["Si", 0.4564, 0.4434, 0.5178], ["Sr", 0.1357, 0.3375, 0.8085], ["O", 0.9632, 0.2855, 0.955], ["O", 0.6871, 0.3293, 0.9349], ["O", 0.8439, 0.4994, 0.9535], ["O", 0.1402, 0.2975, 0.5575], ["O", 0.6099, 0.7962, 0.6847], ["O", 0.093, 0.9664, 0.513], ["O", 0.0437, 0.9632, 0.7354], ["O", 0.3785, 0.351, 0.9818], ["Si", 0.9617, 0.8677, 0.7094], ["Si", 0.7566, 0.0242, 0.731], ["O", 0.6619, 0.0522, 0.7688], ["O", 0.7833, 0.6618, 0.6512], ["Si", 0.1961, 0.3428, 0.515], ["Si", 0.4462, 0.7266, 0.8371], ["Si", 0.7879, 0.791, 0.864], ["O", 0.6516, 0.6988, 0.5827], ["O", 0.4294, 0.024, 0.7698], ["Si", 0.0408, 0.8044, 0.8981], ["O", 0.7116, 0.5357, 0.8055], ["O", 0.3169, 0.7635, 0.8196], ["Si", 0.5857, 0.9348, 0.6688], ["Si", 0.6813, 0.6689, 0.6879], ["O", 0.9008, 0.8243, 0.5132], ["O", 0.2529, 0.5373, 0.6775], ["O", 0.32, 0.3009, 0.8406], ["Sr", 0.3632, 0.7244, 0.6704], ["O", 0.1029, 0.0992, 0.6565], ["O", 0.5104, 0.8467, 0.8563], ["O", 0.3131, 0.7615, 0.48], ["O", 0.9685, 0.042, 0.8078], ["Si", 0.1316, 0.5967, 0.9378], ["O", 0.1945, 0.9618, 0.8045], ["O", 0.2781, 0.1032, 0.7119], ["O", 0.9028, 0.3263, 0.6266], ["O", 0.1069, 0.5086, 0.7415], ["O", 0.6469, 0.6114, 0.9819], ["O", 0.7344, 0.655, 0.7353], ["Si", 0.7729, 0.3584, 0.6118], ["Si", 0.2191, 0.1796, 0.6731], ["O", 0.732, 0.266, 0.5739], ["Sr", 0.6783, 0.5042, 0.8959], ["O", 0.5314, 0.1882, 0.8215], ["Si", 0.6469, 0.2324, 0.534], ["Si", 0.694, 0.9899, 0.9123], ["O", 0.4829, 0.7371, 0.9497], ["Si", 0.3925, 0.8519, 0.5074], ["O", 0.3155, 0.422, 0.5304], ["O", 0.8628, 0.8251, 0.9934], ["Sr", 0.9876, 0.1767, 0.5879], ["Sr", 0.2765, 0.4115, 0.612], ["Si", 0.3583, 0.9903, 0.7268], ["O", 0.7761, 0.9355, 0.8736], ["O", 0.8885, 0.6873, 0.5777], ["O", 0.7775, 0.7586, 0.8142], ["O", 0.8242, 0.8916, 0.7266], ["O", 0.9325, 0.998, 0.4591], ["O", 0.865, 0.119, 0.7365], ["Si", 0.5676, 0.5156, 0.798], ["O", 0.8888, 0.3726, 0.8827], ["Sr", 0.418, 0.0634, 0.5913]]}, "structure_after_r2scan": {"lattice_angstrom": [[11.106, 0.0, 0.0], [0.0, 11.106, 0.0], [0.0, 0.0, 31.982]], "sites_fractional": [["Si", 0.0284, 0.0465, 0.4247], ["Ge", 0.1874, 0.206, 0.4337], ["Si", 0.039, 0.5777, 0.4686], ["Ge", 0.2466, 0.7563, 0.4323], ["Si", 0.5811, 0.9677, 0.4522], ["Ge", 0.7235, 0.2286, 0.4358], ["Si", 0.5283, 0.5282, 0.4301], ["Ge", 0.7182, 0.7538, 0.4316], ["Si", 0.1186, 0.3684, 0.39], ["Ge", 0.3674, 0.1341, 0.394], ["Si", 0.1278, 0.8895, 0.3895], ["Ge", 0.3743, 0.6233, 0.3906], ["Si", 0.6231, 0.3766, 0.3912], ["Ge", 0.8748, 0.139, 0.3865], ["Si", 0.6049, 0.8805, 0.385], ["Ge", 0.8975, 0.6184, 0.4043], ["Si", 0.0035, 0.2552, 0.3441], ["Ge", 0.2539, 0.0076, 0.3462], ["Si", 0.0046, 0.7491, 0.3513], ["Ge", 0.2445, 0.4957, 0.3481], ["Si", 0.4997, 0.2511, 0.3491], ["Ge", 0.7461, 0.0011, 0.3468], ["Si", 0.4939, 0.7459, 0.3454], ["Ge", 0.7583, 0.5027, 0.3517], ["Si", 0.1223, 0.125, 0.3039], ["Ge", 0.3778, 0.375, 0.3039], ["Si", 0.1223, 0.625, 0.3039], ["Ge", 0.3778, 0.875, 0.3039], ["Si", 0.6223, 0.125, 0.3039], ["Ge", 0.8778, 0.375, 0.3039], ["Si", 0.6223, 0.625, 0.3039], ["Ge", 0.8778, 0.875, 0.3039], ["Si", 0.0027, 0.0, 0.2604], ["Ge", 0.2472, 0.25, 0.2604], ["Si", 0.0027, 0.5, 0.2604], ["Ge", 0.2472, 0.75, 0.2604], ["Si", 0.5027, 0.0, 0.2604], ["Ge", 0.7472, 0.25, 0.2604], ["Si", 0.5027, 0.5, 0.2604], ["Ge", 0.7472, 0.75, 0.2604], ["Si", 0.1223, 0.375, 0.217], ["Ge", 0.3778, 0.125, 0.217], ["Si", 0.1223, 0.875, 0.217], ["Ge", 0.3778, 0.625, 0.217], ["Si", 0.6223, 0.375, 0.217], ["Ge", 0.8778, 0.125, 0.217], ["Si", 0.6223, 0.875, 0.217], ["Ge", 0.8778, 0.625, 0.217], ["Si", 0.0027, 0.25, 0.1736], ["Ge", 0.2472, 0.0, 0.1736], ["Si", 0.0027, 0.75, 0.1736], ["Ge", 0.2472, 0.5, 0.1736], ["Si", 0.5027, 0.25, 0.1736], ["Ge", 0.7472, 0.0, 0.1736], ["Si", 0.5027, 0.75, 0.1736], ["Ge", 0.7472, 0.5, 0.1736], ["Si", 0.1223, 0.125, 0.1302], ["Ge", 0.3778, 0.375, 0.1302], ["Si", 0.1223, 0.625, 0.1302], ["Ge", 0.3778, 0.875, 0.1302], ["Si", 0.6223, 0.125, 0.1302], ["Ge", 0.8778, 0.375, 0.1302], ["Si", 0.6223, 0.625, 0.1302], ["Ge", 0.8778, 0.875, 0.1302], ["Si", 0.0079, 0.9974, 0.087], ["Ge", 0.2451, 0.2504, 0.0878], ["Si", 0.0035, 0.4996, 0.0879], ["Ge", 0.2498, 0.7482, 0.0843], ["Si", 0.5034, 0.9966, 0.0862], ["Ge", 0.7503, 0.2454, 0.0856], ["Si", 0.5119, 0.4945, 0.0875], ["Ge", 0.7457, 0.7492, 0.0872], ["Si", 0.1223, 0.3779, 0.0432], ["Ge", 0.376, 0.1238, 0.0467], ["Si", 0.1236, 0.8768, 0.0405], ["Ge", 0.3952, 0.6228, 0.0443], ["Si", 0.6325, 0.3738, 0.0409], ["Ge", 0.8881, 0.1228, 0.0429], ["Si", 0.6173, 0.8676, 0.0407], ["Ge", 0.9006, 0.6444, 0.0475], ["Si", 0.026, 0.234, 0.0002], ["Ge", 0.2415, 0.018, 0.9982], ["Si", 0.9942, 0.7838, 0.9922], ["Ge", 0.2839, 0.477, 0.0046], ["Si", 0.4785, 0.2646, 0.0059], ["Ge", 0.7772, 0.9687, 0.0044], ["Si", 0.5384, 0.7076, 0.9966], ["Ge", 0.7667, 0.5213, 0.0058], ["Si", 0.9363, 0.4099, 0.929], ["O", 0.9161, 0.6131, 0.7776], ["O", 0.2613, 0.5522, 0.9556], ["O", 0.3103, 0.4055, 0.7464], ["O", 0.6778, 0.3669, 0.6482], ["Si", 0.9462, 0.9784, 0.5105], ["O", 0.5862, 0.8903, 0.9324], ["O", 0.9934, 0.7463, 0.7155], ["Si", 0.1012, 0.9748, 0.6468], ["O", 0.0675, 0.4729, 0.9235], ["Si", 0.0364, 0.6586, 0.7533], ["O", 0.9064, 0.738, 0.884], ["Si", 0.532, 0.7689, 0.9064], ["O", 0.499, 0.6579, 0.8017], ["O", 0.1326, 0.4718, 0.4809], ["O", 0.0978, 0.1472, 0.8661], ["O", 0.2779, 0.8787, 0.7433], ["O", 0.1325, 0.6943, 0.9009], ["O", 0.217, 0.2521, 0.4867], ["O", 0.9654, 0.6096, 0.5119], ["Si", 0.7702, 0.6511, 0.6053], ["Sr", 0.2627, 0.192, 0.9175], ["Si", 0.449, 0.3699, 0.7337], ["Si", 0.5889, 0.2215, 0.9235], ["O", 0.3984, 0.6747, 0.6016], ["O", 0.2977, 0.919, 0.5456], ["O", 0.1336, 0.1474, 0.9833], ["O", 0.6195, 0.632, 0.4473], ["O", 0.7737, 0.5127, 0.5943], ["O", 0.5767, 0.5775, 0.6722], ["O", 0.6739, 0.7146, 0.8914], ["O", 0.6247, 0.1045, 0.895], ["O", 0.6664, 0.0435, 0.6926], ["O", 0.2121, 0.9032, 0.6633], ["O", 0.114, 0.7461, 0.7834], ["Si", 0.1552, 0.9085, 0.5541], ["O", 0.2982, 0.0039, 0.9489], ["O", 0.5343, 0.4715, 0.7543], ["Si", 0.447, 0.3072, 0.8481], ["O", 0.4797, 0.2891, 0.8977], ["Sr", 0.6912, 0.932, 0.5578], ["O", 0.1574, 0.3356, 0.691], ["O", 0.5017, 0.2411, 0.7471], ["O", 0.0622, 0.2148, 0.768], ["O", 0.4398, 0.9688, 0.6927], ["O", 0.4636, 0.4585, 0.4683], ["Si", 0.2201, 0.846, 0.789], ["O", 0.7694, 0.0324, 0.9515], ["O", 0.2865, 0.2309, 0.6332], ["O", 0.6132, 0.1215, 0.5423], ["O", 0.5175, 0.5736, 0.5367], ["Si", 0.7771, 0.6542, 0.7821], ["O", 0.1062, 0.9794, 0.595], ["O", 0.5277, 0.1803, 0.9672], ["O", 0.1011, 0.7709, 0.5547], ["O", 0.4615, 0.9669, 0.4824], ["O", 0.0248, 0.8577, 0.9473], ["Si", 0.078, 0.0248, 0.84], ["O", 0.5214, 0.4315, 0.8355], ["O", 0.4976, 0.8047, 0.5395], ["O", 0.4526, 0.6518, 0.8809], ["O", 0.0538, 0.9132, 0.8708], ["Si", 0.506, 0.6835, 0.5697], ["O", 0.4645, 0.374, 0.6844], ["O", 0.1127, 0.6956, 0.4553], ["O", 0.5467, 0.3345, 0.5309], ["O", 0.9687, 0.9218, 0.662], ["O", 0.8763, 0.0549, 0.544], ["Si", 0.5519, 0.4421, 0.6507], ["Si", 0.9653, 0.7292, 0.5408], ["Si", 0.9786, 0.102, 0.764], ["O", 0.6799, 0.8723, 0.4732], ["O", 0.623, 0.1049, 0.4457], ["Si", 0.5191, 0.1311, 0.7796], ["O", 0.052, 0.6511, 0.9769], ["O", 0.4806, 0.4279, 0.6083], ["O", 0.7486, 0.2725, 0.489], ["Si", 0.2068, 0.4587, 0.7132], ["Sr", 0.8748, 0.1617, 0.8923], ["O", 0.5663, 0.9844, 0.622], ["Si", 0.4661, 0.4493, 0.5188], ["Sr", 0.1097, 0.348, 0.8192], ["O", 0.9631, 0.2841, 0.956], ["O", 0.7024, 0.3031, 0.9285], ["O", 0.8391, 0.4937, 0.9539], ["O", 0.1211, 0.3564, 0.5556], ["O", 0.5948, 0.8088, 0.6819], ["O", 0.093, 0.9809, 0.5159], ["O", 0.0301, 0.9827, 0.7381], ["O", 0.3755, 0.3529, 0.9844], ["Si", 0.9511, 0.887, 0.7111], ["Si", 0.7418, 0.0333, 0.7357], ["O", 0.6437, 0.0554, 0.7731], ["O", 0.7814, 0.6815, 0.6552], ["Si", 0.1936, 0.3744, 0.5135], ["Si", 0.435, 0.7349, 0.8394], ["Si", 0.7792, 0.7873, 0.866], ["O", 0.6445, 0.7105, 0.5883], ["O", 0.4083, 0.0421, 0.7709], ["Si", 0.0312, 0.8016, 0.9011], ["O", 0.7052, 0.544, 0.806], ["O", 0.309, 0.7749, 0.8199], ["Si", 0.5711, 0.9528, 0.6701], ["Si", 0.6692, 0.683, 0.6878], ["O", 0.9026, 0.8374, 0.5147], ["O", 0.2553, 0.5514, 0.6794], ["O", 0.3058, 0.3128, 0.8454], ["Sr", 0.3507, 0.746, 0.6696], ["O", 0.0916, 0.1201, 0.6579], ["O", 0.4991, 0.8502, 0.8619], ["O", 0.3249, 0.7745, 0.4808], ["O", 0.9548, 0.0476, 0.8123], ["Si", 0.1323, 0.5963, 0.9391], ["O", 0.1831, 0.9742, 0.8095], ["O", 0.2695, 0.125, 0.7111], ["O", 0.9128, 0.3394, 0.6287], ["O", 0.108, 0.5317, 0.7436], ["O", 0.6476, 0.6145, 0.9842], ["O", 0.7141, 0.6706, 0.7364], ["Si", 0.7854, 0.3753, 0.6127], ["Si", 0.2056, 0.2039, 0.6735], ["O", 0.751, 0.292, 0.5715], ["Sr", 0.683, 0.4932, 0.8953], ["O", 0.5126, 0.1943, 0.8249], ["Si", 0.6694, 0.2495, 0.5314], ["Si", 0.68, 0.9827, 0.9149], ["O", 0.4732, 0.7228, 0.9518], ["Si", 0.3938, 0.8661, 0.5111], ["O", 0.3254, 0.4265, 0.5313], ["O", 0.8518, 0.83, 0.9933], ["Sr", 0.9986, 0.2002, 0.5845], ["Sr", 0.2626, 0.4513, 0.6098], ["Si", 0.3398, 0.0065, 0.7274], ["O", 0.7663, 0.9302, 0.8774], ["O", 0.8831, 0.716, 0.5824], ["O", 0.7701, 0.7657, 0.8154], ["O", 0.8135, 0.9033, 0.7297], ["O", 0.9323, 0.0151, 0.4622], ["O", 0.8465, 0.1312, 0.7433], ["Si", 0.5603, 0.5265, 0.7992], ["O", 0.896, 0.3748, 0.8824], ["Sr", 0.4807, 0.1865, 0.602]]}, "definitions": "The barrier for holes is the channel's valence edge less the insulator's, and that for electrons is the insulator's conduction edge less the channel's. By our own rule, the glass's valence edge passes over one filled level for every 20 anions, which in oxides usually puts it 0.2 to 0.7 eV under the highest, and with nitrogen can put it further. Its conduction edge passes over up to as many empty levels that are spread over fewer than ten atoms.", "run_times": ["r²SCAN and HSE06 on the channel's crystal in our DFT code (8 atoms): 40 s on 16 vCPUs (AMD EPYC).", "melt, quench and vibrations of the glass with PET-MAD, 6 runs (112 atoms): 2,653 to 2,902 s each on 4 vCPUs (AMD EPYC).", "r²SCAN relaxation of the glass in our DFT code, 6 runs (112 atoms): 242 to 534 s each on 16 vCPUs (AMD EPYC, Intel Xeon).", "levels of the glass in our DFT code, once with HSE06 and twice with dielectric-dependent PBE0, 6 runs (112 atoms): 227 to 497 s each on 16 vCPUs (AMD EPYC, Intel Xeon).", "melt and quench of the insulator on the channel with PET-MAD, 10 runs (230 atoms): 450 to 1,558 s each on 16 vCPUs (AMD EPYC, Intel Xeon).", "r²SCAN relaxation of the stack in our DFT code, 10 runs (230 atoms): 196 to 459 s each on 16 vCPUs (AMD EPYC, Intel Xeon)."]}